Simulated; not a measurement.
{"formula": "ZrGeTe4", "space_group": "Cmc2_1", "property": "self-trapping of a carrier as a small polaron", "of": {"carrier": "electron"}, "method": {"name": "r²SCAN+rVV10 supercell at one k-point, searched from several distortions in PBEsol, with the carrier's self-interaction avoided by taking its energy from an orbital of the distorted, neutral cell and its forces from a run with a twentieth of it, and corrected for the cell's size", "program": "VASP 6.6.1, with our DFT code for the permittivities, and pydefect 0.10.1 for the correction", "known_error": "In 34 cases in oxides and halides, of which only three were free holes, it agreed with measurement on whether a carrier traps itself."}, "notes": ["The values leave out spin–orbit coupling."], "caution": "Some of these results are doubtful; see the notes after them.", "structure": {"cell": {"a": 4.007, "b": 16.194, "c": 11.078}, "sites": [["Zr", "4a", 0, 0.1529, 0], ["Ge", "4a", 0, 0.2716, 0.1911], ["Te", "4a", 0, 0.1208, 0.7264], ["Te", "4a", 0, 0.2217, 0.4233], ["Te", "4a", 0, 0.3994, 0.6859], ["Te", "4a", 0, 0.4815, 0.4698]], "relaxed_in": "r²SCAN+rVV10", "starting_structure": "a measured one from the Crystallography Open Database"}, "values": {"trapping_energy_eV": null}, "ground_state": {"method": "r²SCAN+rVV10", "program": "our DFT code", "energy_above_hull_meV_per_atom": 0, "magnetic_order": "none"}, "notes_on_the_results": {"notes": ["The supercell has 48 atoms, and its images lie 10.1 Å apart. In that cell, at one mean-value k-point, away from Γ, VASP relaxed two starting distortions with PBEsol. In r²SCAN+rVV10, at that k-point, the undistorted cell's lowest empty orbital is 58% on Zr and 38% on Te, counting only what lies within spheres about the atoms, which would miss much of it if it is s-like. The electron's level is the energy of the lowest empty orbital of the distorted, neutral cell.", "Self-trapping energy: not settled, since from one starting structure its level reached the other band edge, which a semilocal gap puts too near, and the method can't follow it there.", "No starting structure that finished left the electron localised.", "The remaining notes are on the crystal's structure and ground state.", "In r²SCAN+rVV10, a gap as narrow as this crystal's is often half the real one, or less."]}, "run_times": {"this_property": ["Our DFT code, r²SCAN single point, 2 runs (12 atoms): 9 s (24 k-points) and 18 s (120 k-points) on 4 vCPUs (AMD EPYC).", "Our DFT code, r²SCAN single point with band energies (12 atoms, 81 k-points, bands at 100 k-points): 24 s on 16 vCPUs (AMD EPYC).", "Our DFT code, r²SCAN single point with band energies (12 atoms, 81 k-points, bands at 18 k-points): 30 s on 4 vCPUs (AMD EPYC).", "Our DFT code, r²SCAN DFPT Γ-point phonons, permittivity and Born charges with their ground state (12 atoms, 120 k-points, further k-points of its own for the field's response): 3.2 min on 16 vCPUs (AMD EPYC)."]}}